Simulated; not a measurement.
{"step": "cyclo[CCCH2CH2CHCHCH2CH]* + O* → cyclo[CCCH2CH2CCHCH2CH]* + OH*", "face": "Rh(211)", "about": "Part of a network of reactions for the thermal atomic layer deposition of Rh on itself. The slab was cut from the crystal at rev-vdW-DF2's lattice (a = 3.811 Å), and is 8.4 Å thick, with its lowest 50% of atoms held. It has (111) terraces three atoms wide, between (100) steps. In rev-vdW-DF2's tests of this slab with Cl, CO and an adatom, a finer k-mesh than the energies' moved an energy of adsorption by up to 0.02 eV (1.3%), a wider cell (where the site was the same) by 0.006 eV (0.4%), and more held layers by 0.03 eV (1.7%), where the percentages are of those energies' mean size. The clean slab has no moment in rev-vdW-DF2, but r²SCAN+rVV10 has a magnetic state that is 2 meV an atom lower, which isn't used.", "method": "Plane-wave PAW DFT in our DFT code. rev-vdW-DF2 made the structures and vibrations, from starts that learned potentials proposed, and r²SCAN+rVV10, optB88-vdW and RPBE are single points on those structures. optB88-vdW is close kin to rev-vdW-DF2, so their agreement shows little, and RPBE has no dispersion, so it binds large fragments too weakly. A star marks what is adsorbed. Each fragment is alone in its cell on a clean face, where a film that grows is crowded and rough. Energies are electronic, with no zero-point energy unless they say so. The slab is Rh72, with its lowest 36 atoms held, in a cell of 1.07 nm² by 25 Å, with a dipole correction. Its k-mesh is 2×2 shifted for structures and 3×3 for energies, which are extrapolated from a Gaussian smearing of 0.2 eV. Each energy had a search for lower electronic states. rev-vdW-DF2's also tested for a magnet, and the other methods have spin only where it found one. Wavenumbers are with the slab held still, so by the reduced mass the stretch of a bond to one of its atoms is too low, by up to about half where that atom is much the lighter. Reactants and products are each at their lowest found, and apart, from runs that aren't among those timed here. Atoms count as bonded within 1.22 times the sum of their covalent radii plus 0.1 Å, and hollows of different stacking aren't told apart.", "search": "The learned potential PET-MAD began 18 scans and 40 guesses with the bonds half made, and refined the lowest, which it also tried at 24 other places. Another learned potential climbed from 32 copies of the lowest tops. DFT tried 4 of the lowest paths, and a lower one may exist. Moves between sites and conformers are taken to be faster than the step. One calculator jumped between all these structures, which is the likely cause of any warning on its trajectory's energy.", "known_errors": ["Against 15 barriers of small molecules on Ru, Rh, Ir and NiAl, derived from measurements (three are those of functionals that match molecular beams, one of them RPBE), the mean absolute error was 0.41 eV (46% of the mean size) in rev-vdW-DF2, 0.50 (55%) in r²SCAN+rVV10, 0.35 (39%) in optB88-vdW and 0.16 (18%) in RPBE. On average rev-vdW-DF2 put the 7 from the gas 0.56 eV (77%) too low, the 5 splittings on the surface 0.29 eV (31%) too low and the 3 recombinations 0.28 eV (22%) too high. In rev-vdW-DF2, 29 differences between them of over 0.2 eV (0.87 on average) were 58% off, and 86% had the right sign. So rev-vdW-DF2 missed our pass mark (0.2 eV and 25%, with differences under 50% off and 85% right in sign). RPBE met it. Trends between faces are barely tested. No measured case had a halogen, a precursor or a large ligand, or was on Mo or a silicide.", "A random 162 steps were searched again on PET-MAD alone, about three times as hard and from another seed. In rev-vdW-DF2 its top was over 0.1 eV lower (about 14% of a typical barrier) in 24, and that much higher in 11. Only 10 of the lower ones were converged saddles that lead to the products, and those were at most 0.5 eV lower.", "As a test of the program alone, VASP made r²SCAN+rVV10 single points on the same structures for 1099 steps of smaller fragments without spin. Its barriers differed from our DFT code's by a mean 0.004 eV (0.6% of their mean size), and by at most 0.03."], "outcome": "The top is a saddle that was converged on DFT's forces, with a negative curvature along its mode. DFT relaxations from its two sides gave the structures before and after it. Those could stop at 0.05 eV/Å, so either may be a shelf and no true minimum.", "top_above_the_reactants_eV": {"rev-vdW-DF2": 1.7, "r²SCAN+rVV10": 1.77, "optB88-vdW": 1.68, "RPBE": 1.9, "range": "0.22 eV, 12% of their mean size (0.09 eV without RPBE)"}, "reaction_energy_eV": {"rev-vdW-DF2": 0.22, "r²SCAN+rVV10": 0.15, "optB88-vdW": 0.25, "RPBE": 0.35, "range": "0.20 eV, 82% of their mean size (0.10 eV without RPBE)", "signs": "agree"}, "rates": {"about": "By transition-state theory, at kT/h over the highest in free energy of the top and the two sides, with no tunnelling, diffusion or count of equivalent paths. Where two fragments meet, a constant is per site, and is to be multiplied by both coverages. The adsorbate's atoms vibrate harmonically on a rigid slab, with imaginary modes and those under 50 cm⁻¹ raised to that, which understates the entropy of what is loosely bound.", "°C": [200, 300, 400], "forward": {"rev-vdW-DF2_zero_point_change_to_the_top_eV": -0.2, "rev-vdW-DF2_prefactor_over_the_top_at_300_°C_per_s": "8.9e+12", "log10_rate_constant_per_s": {"rev-vdW-DF2": [-3.1, -0.2, 1.8], "r²SCAN+rVV10": [-3.8, -0.8, 1.3], "optB88-vdW": [-2.9, -0.1, 1.9], "RPBE": [-5.2, -2.0, 0.3], "range": [2.3, 1.9, 1.6], "range_without_RPBE": [0.9, 0.7, 0.6]}}, "backward": {"rev-vdW-DF2_zero_point_change_to_the_top_eV": -0.14, "rev-vdW-DF2_prefactor_over_the_top_at_300_°C_per_s": "4.6e+12", "log10_rate_constant_per_s": {"rev-vdW-DF2": [-1.7, 0.8, 2.6], "r²SCAN+rVV10": [-3.1, -0.3, 1.6], "optB88-vdW": [-1.1, 1.3, 3.0], "RPBE": [-2.4, 0.3, 2.1], "range": [2.0, 1.6, 1.4], "range_without_RPBE": [2.0, 1.6, 1.4]}}}, "in_rev-vdW-DF2": {"apart": {"cyclo[CCCH2CH2CHCHCH2CH]*": "C to 2 Rh (×2); C to 1 Rh (×3)", "O*": "O to 2 Rh", "cyclo[CCCH2CH2CCHCH2CH]*": "C to 2 Rh (×3); C to 1 Rh (×2)", "OH*": "O to 2 Rh"}, "along_the_path": {"before": {"eV_against_the_top_on_the_structures_mesh": -0.73, "parting_C9–H10_Å": 1.09, "forming_H10–O18_Å": 2.05, "bonded": "C to 2 Rh (×2); C to 1 Rh (×3); O to 2 Rh"}, "top": {"eV_against_the_top_on_the_structures_mesh": 0.0, "parting_C9–H10_Å": 1.37, "forming_H10–O18_Å": 1.22, "bonded": "C to 2 Rh (×2); C to 1 Rh (×2); O to 2 Rh"}, "after": {"eV_against_the_top_on_the_structures_mesh": -0.55, "parting_C9–H10_Å": 2.52, "forming_H10–O18_Å": 0.98, "bonded": "C to 2 Rh (×2); C to 1 Rh (×2); O to 2 Rh"}}, "at_the_top": {"bonds_to_the_slab_Å": {"C1–Rh(s)": [2.07, 2.1], "C2–Rh(s)": [2.03, 2.1], "C9–Rh(s)": [2.17], "C16–Rh(s)": [2.16], "O18–Rh(s)": [2.0, 2.0]}, "own_bonds_Å": {"C1–C2": 1.39, "C2–C3": 1.51, "C3–C6": 1.53, "C6–C9": 1.52, "C9–H10": 1.37, "C9–C11": 1.37, "C11–C13": 1.51, "C1–C16": 1.41, "C13–C16": 1.53, "H10–O18": 1.22}, "bader_charge_e": -0.91, "bader_charges_e": {"C1": -0.27, "C2": -0.14, "C3": 0.05, "C6": 0.05, "C9": -0.24, "C11": -0.07, "C13": 0.04, "C16": -0.06, "O18": -0.84}, "work_function_eV": {"clean": 5.15, "with_it": 4.48}, "d_band_centre_of_the_bonded_atoms_when_clean_eV": -1.69, "largest_move_of_a_slab_atom_Å": 0.18, "wavenumbers_cm-1": "1367i 80 125 176 188 197 245 277 287 303 316 346 369 420 486 496 532 610 621 708 720 789 816 836 857 891 899 987 1001 1016 1084 1107 1132 1143 1175 1187 1224 1245 1275 1292 1307 1384 1390 1423 1485 1502 2653 2745 2864 2913 2933 2949 2953 3006", "structure_Å": "C1 0.00 0.00 1.13; C2 1.33 -0.08 0.73; C3 2.44 0.08 1.73; H4 3.43 0.03 1.22; H5 2.44 -0.76 2.45; C6 2.27 1.42 2.45; H7 3.25 1.75 2.84; H8 1.61 1.28 3.33; C9 1.70 2.53 1.58; H10 2.60 3.56 1.65; C11 0.38 2.89 1.65; H12 0.10 3.93 1.34; C13 -0.71 2.14 2.36; H14 -1.67 2.67 2.24; H15 -0.48 2.17 3.45; C16 -0.91 0.68 1.97; H17 -1.53 0.10 2.67; O18 3.48 4.40 1.52; Rh(s) -1.78 0.13 0.07; Rh(s) 0.30 -1.79 0.08; Rh(s) 1.74 0.09 -1.25; Rh(s) 2.07 2.67 -0.55; Rh(s) 4.55 3.51 0.08; Rh(s) 2.48 5.30 0.04"}}, "run_times": ["a search for a fragment's poses with the learned potential PET-MAD (89 atoms): 685 s on 16 vCPUs (AMD EPYC).", "a search for a step's saddles with the learned potential PET-MAD (90 atoms): 2,018 s on 16 vCPUs (AMD EPYC).", "rev-vdW-DF2 search for a saddle and its ends in our DFT code, with the learned potential PET-MAD choosing the steps, 2 runs (90 atoms): 619 to 956 s each on 16 vCPUs (AMD EPYC, Intel Xeon).", "rev-vdW-DF2 relaxation of a slab in our DFT code (72 atoms): 34 s on 16 vCPUs (AMD EPYC).", "rev-vdW-DF2 single point on a slab in our DFT code, with a search for lower electronic states, 3 runs (72 to 90 atoms): 25 to 363 s each on 16 vCPUs (AMD EPYC).", "r²SCAN+rVV10 single point on a slab in our DFT code, with a search for lower electronic states, 2 runs (72 to 90 atoms): 122 to 160 s each on 16 vCPUs (AMD EPYC).", "optB88-vdW single point on a slab in our DFT code, with a search for lower electronic states, 2 runs (72 to 90 atoms): 38 to 50 s each on 16 vCPUs (AMD EPYC).", "RPBE single point on a slab in our DFT code, with a search for lower electronic states, 2 runs (72 to 90 atoms): 29 to 44 s each on 16 vCPUs (AMD EPYC).", "searches for saddles and their ends with a learned potential, and not DFT (90 atoms): 25 s on one shared H100.", "rev-vdW-DF2 force constants of an adsorbate by finite differences in our DFT code, 3 runs (90 atoms): 583 to 701 s each on 16 vCPUs (AMD EPYC)."]}